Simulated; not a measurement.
{"formula": "Cu12Al3Si", "space_group": "P4/mmm", "property": "Bader charges", "method": {"name": "r²SCAN, with Bader's analysis of the density", "program": "our DFT code", "known_error": "In our tests on over 100 crystals, our DFT code's and VASP's mean charges of an element differed by 0.01 e in the median, and by about 0.3 e at most, in perchlorates, where our DFT code's match a calculation with all the electrons."}, "notes": ["Sites are numbered by element in the order of the structure's list, and are given only where an element's atoms differ by 0.05 e or more.", "A Bader charge is not an oxidation state: in a salt it's usually smaller, and in an alloy it also counts how the atoms share the space.", "Our own script averages the atoms' charges, and gives any maximum of the density on a bond between two like atoms of a non-metal or metalloid to those atoms.", "Electrons between the atoms, as in an electride, count as an atom's unless the density has a maximum there."], "structure": {"cell": {"a": 3.631, "c": 14.506}, "sites": [["Cu", "1a", 0, 0, 0], ["Cu", "1b", 0, 0, 0.5], ["Cu", "2g", 0, 0, 0.2528], ["Cu", "4i", 0, 0.5, 0.1261], ["Cu", "4i", 0, 0.5, 0.3789], ["Al", "1c", 0.5, 0.5, 0], ["Al", "2h", 0.5, 0.5, 0.2516], ["Si", "1d", 0.5, 0.5, 0.5]], "relaxed_in": "r²SCAN", "starting_structure": "a calculated one from the Alexandria database"}, "values": {"mean_charges_e": {"Cu": -0.4, "Al": 1.62, "Si": 0.01}, "charges_of_unlike_sites_e": {"Cu1": -0.55, "Cu2": -0.01, "Cu3": -0.55, "Cu4": -0.53, "Cu5": -0.27}, "mean_basin_volumes_Å3": {"Cu": 13.0, "Al": 7.2, "Si": 13.4}}, "ground_state": {"method": "r²SCAN", "program": "our DFT code", "energy_above_hull_meV_per_atom": 16, "magnetic_order": "none"}, "run_times": {"this_property": ["Our DFT code, r²SCAN single point with Bader charges (16 atoms, 1,176 k-points): 42 s on 16 vCPUs (AMD EPYC)."]}}